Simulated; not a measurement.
{"formula": "La2MgNi4Sn3", "space_group": "P-4m2", "property": "Bader charges", "method": {"name": "r²SCAN, with Bader's analysis of the density", "program": "our DFT code", "known_error": "In our tests on over 100 crystals, our DFT code's and VASP's mean charges of an element differed by 0.01 e in the median, and by about 0.3 e at most, in perchlorates, where our DFT code's match a calculation with all the electrons."}, "notes": ["Sites are numbered by element in the order of the structure's list, and are given only where an element's atoms differ by 0.05 e or more.", "A Bader charge is not an oxidation state: in a salt it's usually smaller, and in an alloy it also counts how the atoms share the space.", "Our own script averages the atoms' charges, and gives any maximum of the density on a bond between two like atoms of a non-metal or metalloid to those atoms.", "Electrons between the atoms, as in an electride, count as an atom's unless the density has a maximum there.", "The values leave out spin–orbit coupling."], "structure": {"cell": {"a": 4.446, "c": 10.187}, "sites": [["La", "2g", 0, 0.5, 0.2622], ["Mg", "1a", 0, 0, 0], ["Ni", "1c", 0.5, 0.5, 0.5], ["Ni", "1d", 0, 0, 0.5], ["Ni", "2g", 0, 0.5, 0.8711], ["Sn", "1b", 0.5, 0.5, 0], ["Sn", "2g", 0, 0.5, 0.6245]], "relaxed_in": "r²SCAN", "starting_structure": "a calculated one from the Alexandria database"}, "values": {"mean_charges_e": {"La": 1.5, "Mg": 1.45, "Ni": -0.83, "Sn": -0.38}, "charges_of_unlike_sites_e": {"Ni1": -0.51, "Ni2": -0.52, "Ni3": -1.14, "Sn1": -0.62, "Sn2": -0.26}, "mean_basin_volumes_Å3": {"La": 22.8, "Mg": 7.1, "Ni": 19.0, "Sn": 24.2}}, "ground_state": {"method": "r²SCAN", "program": "our DFT code", "energy_above_hull_meV_per_atom": 25, "magnetic_order": "none"}, "run_times": {"this_property": ["Our DFT code, r²SCAN single point with Bader charges (10 atoms, 432 k-points): 53 s on 4 vCPUs (AMD EPYC)."]}}